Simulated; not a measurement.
{"step": "Ru(cyclo[CCH2CH2CHCHCH2CH2CH])* → Ru* + cyclo[CCH2CH2CHCHCH2CH2CH]*", "face": "Ru(0001)", "about": "Part of a network of reactions for the thermal atomic layer deposition of Ru on itself. The slab was cut from the crystal at rev-vdW-DF2's lattice (a = 2.711, c = 4.276 Å), and is 6.4 Å thick, with its lowest 50% of atoms held. In rev-vdW-DF2's tests of this slab with Cl, CO and an adatom, a finer k-mesh than the energies' moved an energy of adsorption by up to 0.01 eV (0.5%), a wider cell (where the site was the same) by 0.01 eV (0.6%), and more held layers by 0.07 eV (3.3%), where the percentages are of those energies' mean size.", "method": "Plane-wave PAW DFT in our DFT code. rev-vdW-DF2 made the structures and vibrations, from starts that learned potentials proposed, and r²SCAN+rVV10, optB88-vdW and RPBE are single points on those structures. optB88-vdW is close kin to rev-vdW-DF2, so their agreement shows little, and RPBE has no dispersion, so it binds large fragments too weakly. A star marks what is adsorbed. Each fragment is alone in its cell on a clean face, where a film that grows is crowded and rough. Energies are electronic, with no zero-point energy unless they say so. The slab is Ru64, with its lowest 32 atoms held, in a cell of 1.02 nm² by 25 Å, with a dipole correction. Its k-mesh is 2×2 shifted for structures and 3×3 shifted for energies, which are extrapolated from a Gaussian smearing of 0.2 eV. Each energy had a search for lower electronic states. rev-vdW-DF2's also tested for a magnet, and the other methods have spin only where it found one. Wavenumbers are with the slab held still, so by the reduced mass the stretch of a bond to one of its atoms is too low, by up to about half where that atom is much the lighter. Reactants and products are each at their lowest found, and apart, from runs that aren't among those timed here. Atoms count as bonded within 1.22 times the sum of their covalent radii plus 0.1 Å, and hollows of different stacking aren't told apart.", "search": "The learned potential PET-MAD began 32 scans, and refined the lowest, which it also tried at 24 other places. Another learned potential climbed from 32 copies of the lowest tops. DFT tried 2 of the lowest paths, and a lower one may exist. Moves between sites and conformers are taken to be faster than the step. One calculator jumped between all these structures, which is the likely cause of any warning on its trajectory's energy.", "known_errors": ["Against 15 barriers of small molecules on Ru, Rh, Ir and NiAl, derived from measurements (three are those of functionals that match molecular beams, one of them RPBE), the mean absolute error was 0.41 eV (46% of the mean size) in rev-vdW-DF2, 0.50 (55%) in r²SCAN+rVV10, 0.35 (39%) in optB88-vdW and 0.16 (18%) in RPBE. On average rev-vdW-DF2 put the 7 from the gas 0.56 eV (77%) too low, the 5 splittings on the surface 0.29 eV (31%) too low and the 3 recombinations 0.28 eV (22%) too high. In rev-vdW-DF2, 29 differences between them of over 0.2 eV (0.87 on average) were 58% off, and 86% had the right sign. So rev-vdW-DF2 missed our pass mark (0.2 eV and 25%, with differences under 50% off and 85% right in sign). RPBE met it. Trends between faces are barely tested. No measured case had a halogen, a precursor or a large ligand, or was on Mo or a silicide.", "In all 26 whole reactions that were checked against tabulated enthalpies (of metal halides, carbonyls and RuO₄), all four methods put the way from the gaseous precursor to the film too far uphill, by a mean 1.6 to 1.9 eV a molecule (47% to 57% of the mean size). Their spread doesn't show this error, and how it's shared among the steps is unknown.", "A random 162 steps were searched again on PET-MAD alone, about three times as hard and from another seed. In rev-vdW-DF2 its top was over 0.1 eV lower (about 14% of a typical barrier) in 24, and that much higher in 11. Only 10 of the lower ones were converged saddles that lead to the products, and those were at most 0.5 eV lower.", "As a test of the program alone, VASP made r²SCAN+rVV10 single points on the same structures for 1099 steps of smaller fragments without spin. Its barriers differed from our DFT code's by a mean 0.004 eV (0.6% of their mean size), and by at most 0.03."], "outcome": "On the lowest proposed path DFT couldn't converge this step's saddle, so the barrier is only an estimate, which may be too high or too low. The top is no stationary point: DFT relaxed it with its reacting coordinates held where PET-MAD's path was highest, and with springs on any other bond within the adsorbate that was about to part. ", "reaction_energy_eV": {"rev-vdW-DF2": -0.08, "r²SCAN+rVV10": -0.18, "optB88-vdW": 0.08, "RPBE": 0.38, "range": "0.56 eV, 311% of their mean size (0.26 eV without RPBE)", "signs": "differ"}, "in_rev-vdW-DF2": {"apart": {"Ru(cyclo[CCH2CH2CHCHCH2CH2CH])*": "Ru to 3 Ru; C to 1 Ru; C to 2 Ru; H to 1 Ru", "Ru*": "Ru to 3 Ru", "cyclo[CCH2CH2CHCHCH2CH2CH]*": "C to 2 Ru (×4); H to 1 Ru (×3)"}, "at_the_top": {"bonds_to_the_slab_Å": {"Ru1–Ru(s)": [2.35, 2.37, 2.4], "C2–Ru(s)": [2.08, 2.17], "C3–Ru(s)": [2.2, 2.36], "H4–Ru(s)": [1.81]}, "own_bonds_Å": {"C2–C3": 1.43, "C3–H4": 1.2, "C3–C5": 1.53, "C5–C8": 1.53, "C8–C11": 1.5, "C11–C13": 1.36, "C13–C15": 1.5, "C2–C18": 1.51, "C15–C18": 1.56}, "bader_charge_e": -0.55, "bader_charges_e": {"Ru1": -0.11, "C2": -0.28, "C3": -0.23, "C5": 0.05, "C8": 0.03, "C11": -0.1, "C13": -0.06, "C15": 0.05, "C18": 0.05}, "work_function_eV": {"clean": 5.3, "with_it": 3.82}, "d_band_centre_of_the_bonded_atoms_when_clean_eV": -1.46, "largest_move_of_a_slab_atom_Å": 0.22, "wavenumbers_cm-1": "30i 79 90 108 116 120 166 193 207 231 252 282 339 346 415 467 514 643 666 719 782 799 829 833 860 911 959 970 976 1005 1033 1081 1116 1142 1158 1194 1211 1243 1255 1283 1300 1311 1348 1391 1403 1407 1420 1456 1562 1922 2640 2690 2812 2867 2890 2892 2935 2941 2965 2996"}}, "run_times": ["a search for a fragment's poses with the learned potential PET-MAD (84 atoms): 966 s on 16 vCPUs (Intel Xeon).", "a search for a step's saddles with the learned potential PET-MAD (84 atoms): 2,857 s on 16 vCPUs (Intel Xeon).", "rev-vdW-DF2 search for a saddle and its ends in our DFT code, with the learned potential PET-MAD choosing the steps (84 atoms): 10,700 s on 16 vCPUs (Intel Xeon).", "rev-vdW-DF2 relaxation of a slab in our DFT code (64 atoms): 29 s on 16 vCPUs (AMD EPYC).", "rev-vdW-DF2 single point on a slab in our DFT code, with a search for lower electronic states, 3 runs (64 to 84 atoms): 18 to 319 s each on 16 vCPUs (AMD EPYC).", "r²SCAN+rVV10 single point on a slab in our DFT code, with a search for lower electronic states, 2 runs (64 to 84 atoms): 115 to 669 s each on 16 vCPUs (AMD EPYC, Intel Xeon).", "optB88-vdW single point on a slab in our DFT code, with a search for lower electronic states, 2 runs (64 to 84 atoms): 35 to 56 s each on 16 vCPUs (AMD EPYC).", "RPBE single point on a slab in our DFT code, with a search for lower electronic states, 2 runs (64 to 84 atoms): 31 to 65 s each on 16 vCPUs (AMD EPYC, Intel Xeon).", "searches for saddles and their ends with a learned potential, and not DFT (84 atoms): 16 s on one shared H100.", "rev-vdW-DF2 force constants of an adsorbate by finite differences in our DFT code, 4 runs (84 atoms): 674 to 1,559 s each on 16 vCPUs (Intel Xeon)."]}